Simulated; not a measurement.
{"formula": "Sr3(BO3)As", "space_group": "P6_3/mmc", "property": "surface energy and band edges", "of": {"face": "(1 0 -1 1)", "terminations": ["Sr, with As at 0.27 Å beneath it as cut", "Sr, with SrO3 at 0.16 Å beneath it as cut"]}, "method": {"name": "r²SCAN on a slab", "program": "dft"}, "notes": ["The cut breaks 12.4 Sr–O (2.53 to 2.65 Å) and 9.6 Sr–As (3.25 to 3.33 Å) bonds per nm², for the two new faces together.", "The slab's two sides differ, so its energy and stress are their means, and any pair of numbers is in the order of the terminations.", "The slab is bare and stoichiometric. A learned potential (PET-OMat) chose its cut.", "The remaining notes are on the crystal's structure and ground state.", "The gap in r²SCAN is typically 20 to 30% too narrow, by our tests."], "caution": "Some of these results are doubtful; see the notes after them.", "structure": {"cell": {"a": 5.282, "c": 12.999}, "sites": [["Sr", "2b", 0, 0, 0.25], ["Sr", "4f", "1/3", "2/3", 0.6037], ["B", "2c", "1/3", "2/3", 0.25], ["As", "2a", 0, 0, 0], ["O", "6h", 0.4841, 0.9682, 0.25]], "relaxed_in": "r²SCAN", "starting_structure": "a calculated one, made by putting other elements into a structure from the Materials Project or the Crystallography Open Database and relaxing it with the learned potential PET-OMat", "slab": {"atoms": 80, "thickness_A": 21.6, "surface_cell": {"a": 5.28, "b": 14.03, "gamma": 79.1}}}, "values": {"mean_surface_energy_J_per_m2": null, "ionisation_energy_eV": null, "electron_affinity_eV": null}, "ground_state": {"method": "r²SCAN", "program": "dft", "energy_above_hull_meV_per_atom": 0, "magnetic_order": "none"}, "notes_on_the_results": {"notes": ["As cut, the slab has an electric field inside, from a polar cut or from charge that passes between its sides, and it wasn't relaxed. Another termination of this face needn't have one. Such a field tilts a slab's levels, and makes its energy depend on its thickness. So its figures are unreliable, and none is given as a value."], "on_the_method": {"known_error": "None applies, since it gives no value."}}, "run_times": {"this_property": ["The learned potential PET-OMat, first guess at the structure, which DFT may not use (16 atoms): 12 s on 4 vCPUs (AMD EPYC).", "The learned potential PET-OMat, screening and relaxations of candidate slabs, 4 runs (at most 128 atoms): from 73 s (1 face) to 10 min (13 faces) on 16 vCPUs, summing to 23 min.", "r²SCAN single point, 12 runs: from 9 s (16 atoms, 32 k-points) to 12 min (96 atoms, 8 k-points, cell with vacuum) on 4 vCPUs, summing to 31 min.", "r²SCAN single point, 2 runs (cell with vacuum): 8 s (64 atoms, 66 k-points) and 13 s (96 atoms, 33 k-points) on one H100 GPU.", "r²SCAN single point, 14 runs: from 11 s (16 atoms, 605 k-points) to 4.4 min (80 atoms, 44 k-points, cell with vacuum) on 16 vCPUs (AMD EPYC), summing to 20 min.", "r²SCAN relaxation in a fixed cell, 6 runs (cell with vacuum): from 29 s (32 atoms, 8 k-points, 6 steps) to 6.8 min (192 atoms, 6 k-points, 7 steps) on 16 vCPUs (AMD EPYC), summing to 16 min.", "r²SCAN single point with band energies, 3 runs (cell with vacuum): from 2.2 min (64 atoms, 24 k-points, bands at 18 k-points) to 8.2 min (192 atoms, 6 k-points, bands at 10 k-points) on 16 vCPUs (AMD EPYC), summing to 17 min.", "r²SCAN single point with band energies, 2 runs (16 atoms, bands at 1 k-point): 7 s (32 k-points) and 12 s (50 k-points) on 4 vCPUs.", "HSE06 single point with band energies (16 atoms, 50 k-points, bands at 2 k-points): 24 s on 16 vCPUs (AMD EPYC).", "HSE06 single point, 3 runs (cell with vacuum): from 88 s (32 atoms, 8 k-points) to 7.3 min (96 atoms, 4 k-points) on 16 vCPUs (AMD EPYC), summing to 15 min.", "Together these used 26 vCPU-hours and 21 s of an H100.", "These runs were for 7 cuts of its faces together."]}}